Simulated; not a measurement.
{"formula": "Eu2O2(CN2)", "space_group": "P-3m1", "property": "magnetic ground state among collinear orders", "method": {"name": "r²SCAN", "program": "dft", "known_error": "On compounds whose moments are Eu's in our tests, it told rightly whether a magnet has a net moment or is an antiferromagnet in 40 of 65, gave a net moment to 25 of the 51 antiferromagnets, and gave moments to all 6 that have no magnetic order. Its competing phases and elements may have used any of our builds. Put on one zero, their energies agreed within 0.13 meV per atom in nine of ten, but about one magnetic run in fifty ended in another state."}, "notes": ["The moments are spins alone, and a site's is that within a sphere whose radius is about 0.4 of its atom's shortest bond.", "The polarisation is averaged over about 0.1 eV.", "r²SCAN can make the volume of a compound of divalent Eu 5% too small. It also binds trivalent Eu too weakly, by about 0.6 eV for each Eu atom beyond its usual error, in our test against measurement.", "r²SCAN can choose the wrong magnetic order in a metal."], "caution": "Some of these results are doubtful; see the notes after them.", "structure": {"cell": {"a": 3.812, "c": 8.202}, "sites": [["Eu", "2d", "1/3", "2/3", 0.3188], ["C", "1a", 0, 0, 0], ["O", "2d", "1/3", "2/3", 0.6034], ["N", "2c", 0, 0, 0.1497]], "relaxed_in": "r²SCAN", "starting_structure": "a calculated one from the Materials Project"}, "values": {"magnetic_order": "ferromagnetic", "kind_of_order_is_decided_in_this_method": false, "net_moment_μB_per_formula_unit": 12.0, "magnetisation_T": 1.35, "site_moments_μB": {"Eu": 5.95, "O": -0.11}, "spin_polarisation_at_fermi_level_percent": 100, "whole_band_gap_of_the_insulating_spin_eV": 4.33, "list_of_orders": [{"order": "parallel spins", "energy_meV_per_magnetic_atom": 0}, {"order": "spins opposed in none of the Eu–Eu pairs at 3.70 Å and all at 5.67 Å", "energy_meV_per_magnetic_atom": 1.2}, {"order": "spins opposed in all of the Eu–Eu pairs at 3.70 Å and none at 5.67 Å", "energy_meV_per_magnetic_atom": 1.7}, {"order": "spins opposed in all of the Eu–Eu pairs at 3.70 Å and all at 5.67 Å", "energy_meV_per_magnetic_atom": 2.1}]}, "ground_state": {"method": "r²SCAN", "program": "dft", "energy_above_hull_meV_per_atom": 0}, "notes_on_the_results": {"notes": ["By their coarse meshes of k-points, the list's energies can be several meV off.", "In a separate calculation of its elastic constants at 0 K, a strain lowered the structure's energy, so it came out mechanically unstable. These values are for it undistorted.", "Its Eu has a moment of about 6 μB, which marks it as trivalent, or nearly so. The real trivalent ion has no moment in its ground state, since its orbital moment, which is left out here, cancels its spin. r²SCAN also puts its one empty majority-spin 4f level at or just above the Fermi level, which closes any real gap or makes it far too narrow.", "The magnetic order is undecided, since the lowest states are too close to rank with confidence. One of them has opposed spins and no net moment, and the values are for another.", "This is the lowest state found from eight collinear starts. The list's distances and energies, per Eu, are from rougher runs with fewer k-points, on the structure relaxed from parallel spins. With the full k-points, and relaxed only where that promised a gain, the best other state lies 1.2 meV per Eu higher. The gap depends on the order: in r²SCAN and on the same k-points, another state, with opposed spins and no net moment, has a gap of 0.24 eV. The list leaves out further states, from +7.7 up.", "It is a half-metal, with its gap in the minority spin. r²SCAN puts europium's filled 4f states too high, which often closes a gap, and then makes its magnetic order and spin polarisation unreliable. In that functional the crystal's electrons nearly fill whole bands, so the real one may well be a semiconductor."]}}